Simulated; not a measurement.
{"formula": "CaCoOS", "space_group": "P6_3mc", "property": "band gap and magnetic moments under pressure", "method": {"name": "r²SCAN, from cells of slightly less and more volume with the shape and atoms relaxed, at 0 K", "program": "dft", "known_error": "In our tests of r²SCAN on nine mostly stiff crystals without moments, the gap's dE/d ln V was on average 1.0 eV from the measured one and its dE/dP 7 meV per GPa, though a soft crystal's error per GPa can be many times that, and those tests say nothing of a magnet's slopes."}, "notes": ["The remaining notes are on the crystal's structure and ground state.", "r²SCAN can choose the wrong magnetic order, or give one to a crystal that really has none."], "caution": "The crystal's structure or ground state is in some doubt; see the notes after the results.", "values": {"gap_slope_with_pressure_meV_per_GPa": -26.5, "gap_slope_with_log_volume_eV": 2.04, "least_direct_gap_slope_with_log_volume_eV": 1.84, "log_moment_slope_with_log_volume": 0.24, "hydrostatic_bulk_modulus_GPa": 77.1}, "structure": {"cell": {"a": 3.744, "c": 10.954}, "sites": [["Ca", "2b", "1/3", "2/3", 0], ["Co", "2a", 0, 0, 0.2341], ["O", "2a", 0, 0, 0.0641], ["S", "2b", "1/3", "2/3", 0.307]], "relaxed_in": "r²SCAN", "starting_structure": "a calculated one from the Open Quantum Materials Database"}, "ground_state": {"method": "r²SCAN", "program": "dft", "energy_above_hull_meV_per_atom": 0, "band_gap_eV": 1.3, "magnetic_order": "antiferromagnetic"}, "notes_on_the_results": {"notes": ["With 2% less and more volume (steps of 0.02 in ln V), and the shape and atoms relaxed, in the same magnetic order, the pressure changes by +1.61 and −1.48 GPa, which is a bulk modulus of 77.1 GPa. Each 1% of volume changes a by 0.26% and c by 0.49%.", "The r²SCAN gap changes by −41 meV when squeezed and by +40 meV when stretched, so dE/d ln V is 2.04 eV and dE/dP is −26.5 meV per GPa.", "The least direct gap changes by −37 meV when squeezed and by +36 meV when stretched, so its dE/d ln V is 1.84 eV and its dE/dP is −23.9 meV per GPa.", "The integral of the spin density's size, which is 0.69 μB per atom, changes by −0.51% when squeezed and by +0.47% when stretched, so d ln m/d ln V is 0.24.", "The remaining notes are on the crystal's structure and ground state.", "A non-collinear magnetic order, of which none was calculated, is likely to be lower.", "Without a U, the gap in r²SCAN of a compound with moments on an open d shell can be several times too narrow."]}, "run_times": {"this_property": ["r²SCAN relaxation in a fixed cell, 6 runs (32 atoms, 90 k-points, spin-polarised): from 58 s (2 steps) to 2.0 min (4 steps) on 16 vCPUs (AMD EPYC), summing to 8.5 min.", "r²SCAN single point with band energies, 3 runs (32 atoms, 90 k-points, bands at 37 k-points, spin-polarised): 88 s to 2.0 min each on 16 vCPUs (AMD EPYC), summing to 4.9 min.", "Together these used 3.6 vCPU-hours."]}}